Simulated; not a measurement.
{"formula": "Fe0.25Mn0.75Al6", "space_group": "Cmcm", "property": "random alloy", "of": {"alloy": "Fe1-xMnxAl6", "x": 0.75}, "method": {"name": "r²SCAN on a special quasirandom cell of 112 atoms, at 0 K and without the entropy of mixing", "program": "The DFT code, and icet 4.0 for the arrangement", "known_error": "We have no test on such alloys, and in our tests on eight alloys of two metals, the mixing energy missed the measured or fitted one by 17 meV per atom on average, and by 48 in Cu–Au."}, "notes": ["In our tests two codes' mixing energies differed by up to 1.3 meV per atom, which here would be 0.05 eV in the interaction parameter.", "In our tests on metals, r²SCAN made strong magnets' moments 14% too large on average, and gave moments to many that have no magnetic order, which can also shift a mixing energy.", "The cell holds only 4 Fe atoms, so it is a rough stand-in for a random alloy.", "The distances are means over each shared site's 10 nearest atoms.", "r²SCAN puts the magnetic metals Cr, Fe and Co too low in energy beside many of their compounds, so one that has been made can seem unstable, most of all where that element is among its competing phases. In our tests, the formation energies of CoSb, Co₂P, Zr₂Co, HfCo₂, FeGe, FeSi and Cr₃Si lay about 0.1 to 0.2 eV per atom above measured ones, but those of Pt's alloys with Cr or Fe (CrPt₃, FePt, FePt₃ and Fe₃Pt) lay about as far below."], "values": {"mixing_energy_meV_per_atom": -1.6, "interaction_parameter_eV_per_shared_site": -0.061, "formation_energy_eV_per_atom": -0.121, "net_spin_moment_μB_per_atom": 0.0, "mean_sizes_of_spin_moments_in_atomic_spheres_μB": {"Fe": 0.62, "Mn": 1.36}, "density_g_per_cm3": 3.43, "volume_Å3_per_atom": 15.0, "volume_above_vegards_law_percent": -0.3, "mean_nearest_neighbour_distances_Å": {"Fe–Al": 2.53, "Mn–Al": 2.54}}, "structure": {"cell": {"a": 7.475, "b": 6.413, "c": 8.762}, "sites": [[{"Fe": 0.25, "Mn": 0.75}, "4c", 0, 0.0383, 0.25], ["Al", "8e", 0.1748, 0, 0], ["Al", "8f", 0, 0.3566, 0.0998], ["Al", "8g", 0.1831, 0.7103, 0.25]], "relaxed_in": "r²SCAN", "starting_structure": "one between the relaxed FeAl6 and MnAl6, both begun in the structure of FeAl6, which is a calculated one from the Materials Project"}, "ground_state": {"method": "r²SCAN", "program": "dft", "energy_above_hull_meV_per_atom": 12}, "notes_on_the_results": {"notes": ["Among measured and predicted phases the hull is of Mn3Al10 (P6_3/mmc), Al and Fe4Al13 (C2/m), and lies 14 meV per atom below the end members in this structure, from which the mixing energy is taken.", "The mixing energy takes the end members on the cell's own k-points, and would be −1.8 meV per atom with them on their usual meshes. In our tests on small cells of metals, the k-points left errors of up to 4 meV per atom in the mixing energy.", "The cell's spins were started in the antiferromagnetic order that was found for MnAl6. No other start was tried, so a lower state may exist, and a real alloy's spins may be disordered. The mixing energy is taken from each end member's own lowest state, which for FeAl6 has no moments.", "The structure is the supercell's average, in FeAl6's symmetry, and the atoms lie up to 0.03 Å from its sites. A learned potential took the relaxation's first steps, and DFT finished it.", "The formation energy is relative to ferromagnetic bcc Fe, antiferromagnetic δ-Mn (lower in r²SCAN than its usual form) and fcc Al."]}, "run_times": {"this_property": ["r²SCAN single point, 8 runs (14 atoms): from 4 s (144 k-points, light settings) to 24 s (144 k-points, spin-polarised, light settings) on 4 vCPUs (AMD EPYC), summing to 1.7 min.", "r²SCAN single point, 9 runs: from 6 s (14 atoms, 500 k-points) to 15 s (28 atoms, 72 k-points, spin-polarised, light settings) on 16 vCPUs (AMD EPYC), summing to 85 s.", "r²SCAN relaxation, 6 runs: from 9 s (14 atoms, 192 k-points, 5 steps) to 1.9 min (28 atoms, 96 k-points, spin-polarised, 8 steps) on 16 vCPUs (AMD EPYC), summing to 3.4 min.", "r²SCAN single point with band energies (14 atoms, 216 k-points, bands at 199 k-points): 9 s on 16 vCPUs (AMD EPYC).", "The learned potential PET-OMat, first guess at the structure, which DFT may not use (14 atoms): 9 s on 4 vCPUs (Intel Xeon).", "r²SCAN single point, 6 runs (14 atoms): from 7 s (144 k-points, light settings) to 21 s (144 k-points, spin-polarised, light settings) on 4 vCPUs (AMD EPYC), summing to 94 s.", "r²SCAN single point, 9 runs: from 8 s (28 atoms, 72 k-points, spin-polarised, light settings) to 7.7 min (112 atoms, 4×4×4 k-mesh, spin-polarised) on 16 vCPUs (AMD EPYC), summing to 9.1 min.", "r²SCAN relaxation, 7 runs: from 7 s (14 atoms, 192 k-points, 6 steps) to 4.0 min (112 atoms, 3×3×3 k-mesh, spin-polarised, 4 steps) on 16 vCPUs (AMD EPYC), summing to 5.3 min.", "r²SCAN single point with band energies (14 atoms, 500 k-points, bands at 202 k-points, spin-polarised): 17 s on 16 vCPUs (AMD EPYC).", "The learned potential PET-OMat, relaxations of the shaken end members, with the choice of their supercell (112 atoms): 42 s on 4 vCPUs (Intel Xeon).", "icet and the learned potential PET-OMat, search for a special quasirandom structure, and its relaxation to start DFT from (112 atoms): 21 s on 4 vCPUs (AMD EPYC).", "Together these used 5.5 vCPU-hours.", "Its runs, timed or not, include those on its pure end members."]}}